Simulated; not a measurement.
{"formula": "In(OH)3", "space_group": "R-3", "property": "relaxed structure and ground state", "method": {"name": "r²SCANh", "program": "dft", "in_general": "The crystal is relaxed with density functional theory in a plane-wave PAW code, using r²SCANh, a hybrid of r²SCAN with a tenth of exact exchange, with spin. DFT starts from a learned potential's guess (PET-MAD or PET-OMat) where that lies near the starting structure, and from the starting structure too where the guess goes far. A few collinear magnetic orders are tried wherever a moment survives, and the relaxation keeps the starting symmetry unless such an order lowers it. All this is at 0 K, for perfectly ordered crystals, without zero-point energy, spin–orbit coupling, a Hubbard U or long-range dispersion forces. Here r²SCAN relaxes each crystal first and searches its magnetic orders. r²SCANh then relaxes it again on a coarser k-mesh, and its energy is corrected to the usual mesh by the change that r²SCAN shows between the two. That leaves an error of about 2 meV per atom in an insulator, and up to 20 in a metal. Where both functionals give a crystal no moments and a gap of over 0.15 eV, and r²SCAN shows that the coarser mesh displaces its structure, that is corrected in the same way.", "caveats": ["The real crystal is cubic, with each H in one of two places at random. This is an ordered model of it."]}, "values": {"volume_Å3_per_atom": 9.03, "density_g_per_cm3": 4.36, "formation_energy_eV_per_atom": -1.383, "band_gap_eV": 4.48, "least_direct_gap_eV": 4.6, "magnetic_order": "none"}, "structure": {"cell": {"a": 11.306, "c": 6.849}, "sites": [["In", "3a", 0, 0, 0], ["In", "9e", 0.5, 0, 0], ["O", "18f", 0.0081, 0.1625, 0.1768], ["O", "18f", 0.0524, 0.2733, 0.6026], ["H", "18f", 0.0229, 0.5991, 0.6513], ["H", "18f", 0.0724, 0.881, 0.7376]], "relaxed_in": "r²SCANh", "starting_structure": "a calculated one from the Materials Project", "before_relaxation": {"space_group": "R-3", "cell": {"a": 11.299, "c": 6.842}, "sites": [["In", "3a", 0, 0, 0], ["In", "9e", 0.5, 0, 0], ["O", "18f", 0.0059, 0.1628, 0.1761], ["O", "18f", 0.0541, 0.2744, 0.6059], ["H", "18f", 0.0256, 0.6002, 0.6485], ["H", "18f", 0.0758, 0.8808, 0.7379]]}}, "notes_on_the_results": {"notes": ["Relaxed In(OH)₃: space group R-3, 28 atoms in the primitive cell, 9.03 Å³ per atom, 4.36 g/cm³", "Neighbours: In1 has 6 O at 2.16 Å [InO₆ octahedron]. In2 has 6 O (2 at 2.15, 2 at 2.16 and 2 at 2.19 Å) [InO₆ octahedron, angles 86 to 94°]. O1 has 1 H at 0.98 Å and 2 In at 2.15 and 2.16 Å (In–O–In 135°). O2 has 1 H at 0.98 Å and 2 In at 2.16 and 2.19 Å (In–O–In 133°). H1 has 1 O at 0.98 Å, and faces 1 O at 1.89 Å (O–H···O 176°). H2 has 1 O at 0.98 Å, and faces 1 O at 1.73 Å (O–H···O 173°). The shortest In–In distance is 3.98 Å.", "Formation energy: −1.383 eV per atom, from tetragonal In (space group I4/mmm), O₂ molecules and H₂ molecules.", "Magnetism: no moments.", "r²SCAN had relaxed the crystal to 9.07 Å³ per atom.", "Band gap (r²SCANh): 4.48 eV, indirect, from the zone-boundary point k = (0, 1, 0.5) to Γ. The least direct gap is 4.60 eV, at Γ. On this structure r²SCAN's gap is 3.62 eV, and its least direct gap is 3.73 eV. Here k is in the reciprocal axes of the conventional cell."]}, "run_times": {"this_calculation": ["The learned potential PET-MAD, first guess at the structure, which DFT may not use (28 atoms): 15 s on 4 vCPUs (AMD EPYC).", "r²SCAN single point, 3 runs (28 atoms): from 6 s (3×3×3 k-mesh) to 10 s (175 k-points) on 4 vCPUs, summing to 25 s.", "r²SCAN single point (28 atoms, 175 k-points): 5 s on 16 vCPUs (AMD EPYC).", "r²SCAN relaxation (28 atoms, 32 k-points, 4 steps): 7 s on 4 vCPUs (AMD EPYC 9R45).", "r²SCANh relaxation (28 atoms, 3×3×3 k-mesh, 5 steps): 59 s on 16 vCPUs (AMD EPYC).", "r²SCAN single point with band energies (28 atoms, 32 k-points, bands at 41 k-points): 8 s on 16 vCPUs (AMD EPYC).", "r²SCAN single point with band energies (28 atoms, 32 k-points, bands at 6 k-points): 6 s on 4 vCPUs (AMD EPYC).", "r²SCANh single point with band energies (28 atoms, 3×3×3 k-mesh, bands at 1 k-point): 39 s on 16 vCPUs (Intel Xeon).", "Together these used 33 vCPU-minutes."]}}